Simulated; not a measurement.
{"series": "Ions by the loss of OH from M(OH)2, in the gas", "what_changes": "the central atom, M", "about": "These values are gathered from the members' own records, and the series may have further members that aren't given here. A pair of members is compared in the methods that have both. The methods disagree on it if two put it in opposite orders, each by more than any stated margin, and it's otherwise too close to tell if one is within that margin. Signs are counted likewise. A percentage is null where the mean size is within the margin. Agreement between methods doesn't show that they're right.", "quantities": [{"quantity": "the threshold at 0 K of dissociative attachment, with the electron on what is lost, in eV", "methods_and_checks": ["A threshold is the least energy that an electron has to bring for the parts at rest, with no barrier or resonance calculated, and a negative one means that the step gives out energy. Single points in PySCF, in a triple-zeta basis with diffuse functions (quadruple zeta for CCSD(T)), on ωB97X-D3(BJ) structures, with a shared spin–orbit shift and, unless the value is vertical, zero-point energy. A member may never have been made. Each ion has the lowest form that any start reached. Other isomers weren't searched for, and may lie lower. Thresholds of attachment aren't checked against measurements."], "members": [{"member": "e⁻ + Be(OH)2 → Be(OH) + OH⁻", "ωB97M-V": 4.26, "PBE0-D3(BJ)": 4.09, "r²SCAN-D4": 4.03, "B2GP-PLYP-D3(BJ)": 4.11, "CCSD(T)": 4.2}, {"member": "e⁻ + Mg(OH)2 → Mg(OH) + OH⁻", "ωB97M-V": 3.0, "PBE0-D3(BJ)": 2.83, "r²SCAN-D4": 2.85, "B2GP-PLYP-D3(BJ)": 2.89, "CCSD(T)": 2.96}, {"member": "e⁻ + Ca(OH)2 → Ca(OH) + OH⁻", "ωB97M-V": 2.98, "PBE0-D3(BJ)": 2.85, "r²SCAN-D4": 2.93, "B2GP-PLYP-D3(BJ)": 2.84, "CCSD(T)": 2.99}, {"member": "e⁻ + Sr(OH)2 → Sr(OH) + OH⁻", "ωB97M-V": 2.81, "PBE0-D3(BJ)": 2.68, "r²SCAN-D4": 2.74, "B2GP-PLYP-D3(BJ)": 2.67, "CCSD(T)": 2.69}, {"member": "e⁻ + Ba(OH)2 → Ba(OH) + OH⁻", "ωB97M-V": 2.87, "PBE0-D3(BJ)": 2.76, "r²SCAN-D4": 2.82, "B2GP-PLYP-D3(BJ)": 2.7, "CCSD(T)": 2.73}, {"member": "e⁻ + Sc(OH)2 → Sc(OH) + OH⁻", "note": "In ωB97M-V, Sc(OH) is a mixture of spins (⟨S²⟩ is 0.17, against 0.00 for a pure singlet), and no energy is corrected for that.", "ωB97M-V": 3.35, "PBE0-D3(BJ)": 3.57, "r²SCAN-D4": 3.6, "B2GP-PLYP-D3(BJ)": 3.48, "CCSD(T)": 3.36}, {"member": "e⁻ + Y(OH)2 → Y(OH) + OH⁻", "ωB97M-V": 3.14, "PBE0-D3(BJ)": 3.43, "r²SCAN-D4": 3.64, "B2GP-PLYP-D3(BJ)": 3.21, "CCSD(T)": 3.08}, {"member": "e⁻ + La(OH)2 → La(OH) + OH⁻", "ωB97M-V": 3.42, "PBE0-D3(BJ)": 3.54, "r²SCAN-D4": 3.5, "B2GP-PLYP-D3(BJ)": 3.43, "CCSD(T)": 3.3}, {"member": "e⁻ + Lu(OH)2 → Lu(OH) + OH⁻", "ωB97M-V": 2.66, "PBE0-D3(BJ)": 2.92, "r²SCAN-D4": 3.18, "B2GP-PLYP-D3(BJ)": 2.74, "CCSD(T)": 2.65}, {"member": "e⁻ + Zr(OH)2 → Zr(OH) + OH⁻", "note": "The methods disagree on the spin of Zr(OH)2: the singlet is lower in ωB97M-V, by up to 0.05 eV. The relaxed Zr(OH)2 is taken as the triplet in every method. In the reference determinant of B2GP-PLYP-D3(BJ), Zr(OH) is a mixture of spins (⟨S²⟩ is 0.98, against 0.75 for a pure doublet), which makes B2GP-PLYP-D3(BJ) less sure.", "ωB97M-V": 3.62, "PBE0-D3(BJ)": 3.92, "r²SCAN-D4": 3.92, "B2GP-PLYP-D3(BJ)": 3.74, "CCSD(T)": 3.54}, {"member": "e⁻ + Hf(OH)2 → Hf(OH) + OH⁻", "ωB97M-V": 3.9, "PBE0-D3(BJ)": 3.88, "r²SCAN-D4": 3.75, "B2GP-PLYP-D3(BJ)": 3.94, "CCSD(T)": 3.89}, {"member": "e⁻ + V(OH)2 → V(OH) + OH⁻", "ωB97M-V": 3.43, "PBE0-D3(BJ)": 3.43, "r²SCAN-D4": 3.44, "B2GP-PLYP-D3(BJ)": 3.53, "CCSD(T)": 3.64}, {"member": "e⁻ + Nb(OH)2 → Nb(OH) + OH⁻", "ωB97M-V": 3.81, "PBE0-D3(BJ)": 3.79, "r²SCAN-D4": 3.77, "B2GP-PLYP-D3(BJ)": 3.93, "CCSD(T)": 3.91}, {"member": "e⁻ + Ta(OH)2 → Ta(OH) + OH⁻", "note": "The methods disagree on the spin of Ta(OH)2: the quartet is lower in PBE0-D3(BJ), by up to 0.06 eV. The relaxed Ta(OH)2 is taken as the doublet in every method. In the reference determinant of B2GP-PLYP-D3(BJ), Ta(OH)2 is a mixture of spins (⟨S²⟩ is 1.27, against 0.75 for a pure doublet), which makes B2GP-PLYP-D3(BJ) less sure. Its own record has more doubts.", "ωB97M-V": 4.16, "PBE0-D3(BJ)": 4.21, "r²SCAN-D4": 4.45, "B2GP-PLYP-D3(BJ)": 4.22, "CCSD(T)": 4.04}, {"member": "e⁻ + Cr(OH)2 → Cr(OH) + OH⁻", "ωB97M-V": 2.39, "PBE0-D3(BJ)": 2.4, "r²SCAN-D4": 2.43, "B2GP-PLYP-D3(BJ)": 2.45, "CCSD(T)": 2.53}, {"member": "e⁻ + Mo(OH)2 → Mo(OH) + OH⁻", "ωB97M-V": 2.56, "PBE0-D3(BJ)": 2.58, "r²SCAN-D4": 2.58, "B2GP-PLYP-D3(BJ)": 2.6, "CCSD(T)": 2.55}, {"member": "e⁻ + W(OH)2 → W(OH) + OH⁻", "note": "The methods disagree on the spin of W(OH)2: the singlet is lower in r²SCAN-D4, by up to 0.12 eV. The relaxed W(OH)2 is taken as the triplet in every method. The methods disagree on the spin of W(OH): the sextet is lower in PBE0-D3(BJ) and r²SCAN-D4, by up to 0.45 eV. The relaxed W(OH) is taken as the quartet in every method.", "ωB97M-V": 3.73, "PBE0-D3(BJ)": 3.72, "r²SCAN-D4": 3.71, "B2GP-PLYP-D3(BJ)": 3.78, "CCSD(T)": 3.57}, {"member": "e⁻ + Mn(OH)2 → Mn(OH) + OH⁻", "ωB97M-V": 2.69, "PBE0-D3(BJ)": 2.66, "r²SCAN-D4": 2.65, "B2GP-PLYP-D3(BJ)": 2.62, "CCSD(T)": 2.65}, {"member": "e⁻ + Re(OH)2 → Re(OH) + OH⁻", "note": "The doublet of Re(OH)2 lies too close to its quartet to be sure of its spin.", "ωB97M-V": 2.86, "PBE0-D3(BJ)": 2.95, "r²SCAN-D4": 3.03, "B2GP-PLYP-D3(BJ)": 2.85, "CCSD(T)": 2.72}, {"member": "e⁻ + Fe(OH)2 → Fe(OH) + OH⁻", "note": "The methods disagree on the spin of Fe(OH): the quartet is lower in ωB97M-V, by up to 0.06 eV. The relaxed Fe(OH) is taken as the sextet in every method.", "ωB97M-V": 2.96, "PBE0-D3(BJ)": 2.87, "r²SCAN-D4": 2.91, "B2GP-PLYP-D3(BJ)": 2.82, "CCSD(T)": 2.86}, {"member": "e⁻ + Ru(OH)2 → Ru(OH) + OH⁻", "ωB97M-V": 2.17, "PBE0-D3(BJ)": 2.37, "r²SCAN-D4": 2.47, "B2GP-PLYP-D3(BJ)": 2.26, "CCSD(T)": 2.36}, {"member": "e⁻ + Os(OH)2 → Os(OH) + OH⁻", "note": "The quintet of Os(OH)2 lies too close to its triplet to be sure of its spin.", "ωB97M-V": 2.64, "PBE0-D3(BJ)": 2.69, "r²SCAN-D4": 2.75, "B2GP-PLYP-D3(BJ)": 2.57, "CCSD(T)": 2.51}, {"member": "e⁻ + Co(OH)2 → Co(OH) + OH⁻", "note": "In ωB97M-V, Co(OH) is a mixture of spins (⟨S²⟩ is 2.29, against 2.00 for a pure triplet), and no energy is corrected for that.", "ωB97M-V": 2.55, "PBE0-D3(BJ)": 2.65, "r²SCAN-D4": 2.69, "B2GP-PLYP-D3(BJ)": 2.77, "CCSD(T)": 2.73}, {"member": "e⁻ + Rh(OH)2 → Rh(OH) + OH⁻", "ωB97M-V": 1.52, "PBE0-D3(BJ)": 1.73, "r²SCAN-D4": 1.81, "B2GP-PLYP-D3(BJ)": 1.56, "CCSD(T)": 1.61}, {"member": "e⁻ + Ir(OH)2 → Ir(OH) + OH⁻", "note": "The quartet of Ir(OH)2 lies too close to its doublet to be sure of its spin. In ωB97M-V, Ir(OH)2 is a mixture of spins (⟨S²⟩ is 0.94, against 0.75 for a pure doublet), and no energy is corrected for that.", "ωB97M-V": 2.21, "PBE0-D3(BJ)": 2.36, "r²SCAN-D4": 2.51, "B2GP-PLYP-D3(BJ)": 2.17, "CCSD(T)": 2.23}, {"member": "e⁻ + Ni(OH)2 → Ni(OH) + OH⁻", "note": "In the reference determinant of CCSD(T), Ni(OH) is a mixture of spins (⟨S²⟩ is 1.36, against 0.75 for a pure doublet), which makes CCSD(T) and B2GP-PLYP-D3(BJ) less sure. In B2GP-PLYP-D3(BJ), Ni(OH) slid away from the electronic state that it started in.", "ωB97M-V": 2.32, "PBE0-D3(BJ)": 2.46, "r²SCAN-D4": 2.61, "B2GP-PLYP-D3(BJ)": 2.69, "CCSD(T)": 2.44}, {"member": "e⁻ + Pd(OH)2 → Pd(OH) + OH⁻", "ωB97M-V": 0.62, "PBE0-D3(BJ)": 0.94, "r²SCAN-D4": 1.26, "B2GP-PLYP-D3(BJ)": 0.69, "CCSD(T)": 0.72}, {"member": "e⁻ + Pt(OH)2 → Pt(OH) + OH⁻", "note": "The singlet of Pt(OH)2 lies too close to its triplet to be sure of its spin.", "ωB97M-V": 1.78, "PBE0-D3(BJ)": 1.93, "r²SCAN-D4": 2.07, "B2GP-PLYP-D3(BJ)": 1.71, "CCSD(T)": 1.67}, {"member": "e⁻ + Cu(OH)2 → Cu(OH) + OH⁻", "note": "The double hybrid lies 0.68 eV outside the other functionals' range for this value. Either side may be wrong, as where one determinant describes a species badly.", "ωB97M-V": 1.23, "PBE0-D3(BJ)": 1.49, "r²SCAN-D4": 1.83, "B2GP-PLYP-D3(BJ)": 0.55, "CCSD(T)": 1.15}, {"member": "e⁻ + Zn(OH)2 → Zn(OH) + OH⁻", "ωB97M-V": 2.49, "PBE0-D3(BJ)": 2.47, "r²SCAN-D4": 2.47, "B2GP-PLYP-D3(BJ)": 2.45, "CCSD(T)": 2.57}, {"member": "e⁻ + Cd(OH)2 → Cd(OH) + OH⁻", "ωB97M-V": 1.82, "PBE0-D3(BJ)": 1.77, "r²SCAN-D4": 1.75, "B2GP-PLYP-D3(BJ)": 1.72, "CCSD(T)": 1.75}, {"member": "e⁻ + B(OH)2 → B(OH) + OH⁻", "ωB97M-V": 2.36, "PBE0-D3(BJ)": 2.8, "r²SCAN-D4": 2.86, "B2GP-PLYP-D3(BJ)": 2.51, "CCSD(T)": 2.31}, {"member": "e⁻ + Al(OH)2 → Al(OH) + OH⁻", "ωB97M-V": 1.46, "PBE0-D3(BJ)": 1.78, "r²SCAN-D4": 1.96, "B2GP-PLYP-D3(BJ)": 1.65, "CCSD(T)": 1.58}, {"member": "e⁻ + Ga(OH)2 → Ga(OH) + OH⁻", "ωB97M-V": 0.35, "PBE0-D3(BJ)": 0.56, "r²SCAN-D4": 0.66, "B2GP-PLYP-D3(BJ)": 0.42, "CCSD(T)": 0.37}, {"member": "e⁻ + In(OH)2 → In(OH) + OH⁻", "ωB97M-V": 0.01, "PBE0-D3(BJ)": 0.14, "r²SCAN-D4": 0.26, "B2GP-PLYP-D3(BJ)": -0.08, "CCSD(T)": -0.08}, {"member": "e⁻ + C(OH)2 → C(OH) + OH⁻", "ωB97M-V": 3.0, "PBE0-D3(BJ)": 3.03, "r²SCAN-D4": 2.9, "B2GP-PLYP-D3(BJ)": 2.84, "CCSD(T)": 2.86}, {"member": "e⁻ + Si(OH)2 → Si(OH) + OH⁻", "ωB97M-V": 3.71, "PBE0-D3(BJ)": 3.6, "r²SCAN-D4": 3.6, "B2GP-PLYP-D3(BJ)": 3.58, "CCSD(T)": 3.6}, {"member": "e⁻ + Ge(OH)2 → Ge(OH) + OH⁻", "ωB97M-V": 2.81, "PBE0-D3(BJ)": 2.83, "r²SCAN-D4": 2.85, "B2GP-PLYP-D3(BJ)": 2.79, "CCSD(T)": 2.79}, {"member": "e⁻ + Sn(OH)2 → Sn(OH) + OH⁻", "ωB97M-V": 2.38, "PBE0-D3(BJ)": 2.4, "r²SCAN-D4": 2.43, "B2GP-PLYP-D3(BJ)": 2.36, "CCSD(T)": 2.37}, {"member": "e⁻ + Pb(OH)2 → Pb(OH) + OH⁻", "ωB97M-V": 1.66, "PBE0-D3(BJ)": 1.72, "r²SCAN-D4": 1.75, "B2GP-PLYP-D3(BJ)": 1.67, "CCSD(T)": 1.67}, {"member": "e⁻ + P(OH)2 → P(OH) + OH⁻", "ωB97M-V": 2.43, "PBE0-D3(BJ)": 2.41, "r²SCAN-D4": 2.36, "B2GP-PLYP-D3(BJ)": 2.27, "CCSD(T)": 2.25}, {"member": "e⁻ + As(OH)2 → As(OH) + OH⁻", "ωB97M-V": 1.83, "PBE0-D3(BJ)": 1.88, "r²SCAN-D4": 1.87, "B2GP-PLYP-D3(BJ)": 1.76, "CCSD(T)": 1.74}, {"member": "e⁻ + Sb(OH)2 → Sb(OH) + OH⁻", "ωB97M-V": 1.69, "PBE0-D3(BJ)": 1.73, "r²SCAN-D4": 1.72, "B2GP-PLYP-D3(BJ)": 1.64, "CCSD(T)": 1.62}, {"member": "e⁻ + Bi(OH)2 → Bi(OH) + OH⁻", "ωB97M-V": 1.02, "PBE0-D3(BJ)": 1.08, "r²SCAN-D4": 1.07, "B2GP-PLYP-D3(BJ)": 0.98, "CCSD(T)": 0.93}, {"member": "e⁻ + S(OH)2 → S(OH) + OH⁻", "ωB97M-V": 1.47, "PBE0-D3(BJ)": 1.49, "r²SCAN-D4": 1.42, "B2GP-PLYP-D3(BJ)": 1.3, "CCSD(T)": 1.34}, {"member": "e⁻ + Se(OH)2 → Se(OH) + OH⁻", "ωB97M-V": 1.14, "PBE0-D3(BJ)": 1.23, "r²SCAN-D4": 1.19, "B2GP-PLYP-D3(BJ)": 1.07, "CCSD(T)": 1.12}, {"member": "e⁻ + Te(OH)2 → Te(OH) + OH⁻", "ωB97M-V": 1.11, "PBE0-D3(BJ)": 1.19, "r²SCAN-D4": 1.16, "B2GP-PLYP-D3(BJ)": 1.07, "CCSD(T)": 1.12}], "agreement": {"margin": 0.05, "all methods": {"on_each_member's_sign": {"agree": 46, "disagree": 1}, "on_each_pair's_order": {"agree": 940, "disagree": 78, "too_close_to_tell": 63}}, "PBE0-D3(BJ) against ωB97M-V": {"on_each_member's_sign": {"agree": 46, "disagree": 0, "too_close_to_tell": 1}, "on_each_pair's_order": {"agree": 992, "disagree": 24, "too_close_to_tell": 65}, "mean_difference": 0.073, "mean_absolute_difference_as_percent_of_the_mean_size": 4.9, "mean_absolute_difference_in_changes_between_members_as_percent_of_their_mean_size": 14.0}, "r²SCAN-D4 against ωB97M-V": {"on_each_member's_sign": {"agree": 46, "disagree": 0, "too_close_to_tell": 1}, "on_each_pair's_order": {"agree": 971, "disagree": 51, "too_close_to_tell": 59}, "mean_difference": 0.124, "mean_absolute_difference_as_percent_of_the_mean_size": 7.3, "mean_absolute_difference_in_changes_between_members_as_percent_of_their_mean_size": 21.0}, "B2GP-PLYP-D3(BJ) against ωB97M-V": {"on_each_member's_sign": {"agree": 46, "disagree": 0, "too_close_to_tell": 1}, "on_each_pair's_order": {"agree": 999, "disagree": 22, "too_close_to_tell": 60}, "mean_difference": -0.0183, "mean_absolute_difference_as_percent_of_the_mean_size": 4.4, "mean_absolute_difference_in_changes_between_members_as_percent_of_their_mean_size": 13.5}, "CCSD(T) against ωB97M-V": {"on_each_member's_sign": {"agree": 46, "disagree": 0, "too_close_to_tell": 1}, "on_each_pair's_order": {"agree": 1015, "disagree": 12, "too_close_to_tell": 54}, "mean_difference": -0.0253, "mean_absolute_difference_as_percent_of_the_mean_size": 3.5, "mean_absolute_difference_in_changes_between_members_as_percent_of_their_mean_size": 9.8}}}, {"quantity": "the threshold at 0 K of dissociative ionisation, in eV", "methods_and_checks": ["A threshold is the least energy that an electron has to bring for the parts at rest, with no barrier or resonance calculated, and a negative one means that the step gives out energy. Single points in PySCF, in a triple-zeta basis with diffuse functions (quadruple zeta for CCSD(T)), on ωB97X-D3(BJ) structures, with a shared spin–orbit shift and, unless the value is vertical, zero-point energy. A member may never have been made. Each ion has the lowest form that any start reached. Other isomers weren't searched for, and may lie lower. The check that follows covers only the members that are marked as within it. On 16 measured thresholds of dissociative ionisation (of halomethanes, three hydrides and three carbonyls), ωB97M-V is off by a mean of 0.25 eV (2.1%), which passes the limit of 3% that was set beforehand, as do its trends."], "members": [{"member": "e⁻ + Be(OH)2 → Be(OH)⁺ + OH + 2 e⁻", "ωB97M-V": 14.03, "PBE0-D3(BJ)": 14.01, "r²SCAN-D4": 13.99, "B2GP-PLYP-D3(BJ)": 14.08, "CCSD(T)": 14.18}, {"member": "e⁻ + Mg(OH)2 → Mg(OH)⁺ + OH + 2 e⁻", "ωB97M-V": 12.03, "PBE0-D3(BJ)": 11.95, "r²SCAN-D4": 11.95, "B2GP-PLYP-D3(BJ)": 12.09, "CCSD(T)": 12.13}, {"member": "e⁻ + Ca(OH)2 → Ca(OH)⁺ + OH + 2 e⁻", "ωB97M-V": 10.05, "PBE0-D3(BJ)": 9.91, "r²SCAN-D4": 9.9, "B2GP-PLYP-D3(BJ)": 10.1, "CCSD(T)": 10.26}, {"member": "e⁻ + Sr(OH)2 → Sr(OH)⁺ + OH + 2 e⁻", "ωB97M-V": 9.5, "PBE0-D3(BJ)": 9.36, "r²SCAN-D4": 9.37, "B2GP-PLYP-D3(BJ)": 9.52, "CCSD(T)": 9.58}, {"member": "e⁻ + Ba(OH)2 → Ba(OH)⁺ + OH + 2 e⁻", "ωB97M-V": 8.97, "PBE0-D3(BJ)": 8.85, "r²SCAN-D4": 8.86, "B2GP-PLYP-D3(BJ)": 8.97, "CCSD(T)": 9.03}, {"member": "e⁻ + Sc(OH)2 → Sc(OH)⁺ + OH + 2 e⁻", "note": "ωB97M-V is 0.48 eV from CCSD(T) for this value, so the main value is unsure.", "ωB97M-V": 11.22, "PBE0-D3(BJ)": 11.24, "r²SCAN-D4": 11.34, "B2GP-PLYP-D3(BJ)": 11.51, "CCSD(T)": 11.7}, {"member": "e⁻ + Y(OH)2 → Y(OH)⁺ + OH + 2 e⁻", "ωB97M-V": 11.04, "PBE0-D3(BJ)": 10.99, "r²SCAN-D4": 11.06, "B2GP-PLYP-D3(BJ)": 11.05, "CCSD(T)": 11.1}, {"member": "e⁻ + La(OH)2 → La(OH)⁺ + OH + 2 e⁻", "ωB97M-V": 10.46, "PBE0-D3(BJ)": 10.44, "r²SCAN-D4": 10.45, "B2GP-PLYP-D3(BJ)": 10.62, "CCSD(T)": 10.62}, {"member": "e⁻ + Lu(OH)2 → Lu(OH)⁺ + OH + 2 e⁻", "ωB97M-V": 11.13, "PBE0-D3(BJ)": 11.02, "r²SCAN-D4": 11.19, "B2GP-PLYP-D3(BJ)": 11.06, "CCSD(T)": 11.09}, {"member": "e⁻ + Zr(OH)2 → Zr(OH)⁺ + OH + 2 e⁻", "note": "The methods disagree on the spin of Zr(OH)2: the singlet is lower in ωB97M-V, by up to 0.05 eV. The relaxed Zr(OH)2 is taken as the triplet in every method.", "ωB97M-V": 11.53, "PBE0-D3(BJ)": 11.49, "r²SCAN-D4": 11.53, "B2GP-PLYP-D3(BJ)": 11.6, "CCSD(T)": 11.67}, {"member": "e⁻ + Hf(OH)2 → Hf(OH)⁺ + OH + 2 e⁻", "note": "In ωB97M-V, Hf(OH)⁺ is a mixture of spins (⟨S²⟩ is 0.22, against 0.00 for a pure singlet), and no energy is corrected for that.", "ωB97M-V": 12.03, "PBE0-D3(BJ)": 11.88, "r²SCAN-D4": 11.74, "B2GP-PLYP-D3(BJ)": 12.12, "CCSD(T)": 12.17}, {"member": "e⁻ + V(OH)2 → V(OH)⁺ + OH + 2 e⁻", "ωB97M-V": 11.86, "PBE0-D3(BJ)": 11.88, "r²SCAN-D4": 12.0, "B2GP-PLYP-D3(BJ)": 11.99, "CCSD(T)": 12.2}, {"member": "e⁻ + Nb(OH)2 → Nb(OH)⁺ + OH + 2 e⁻", "ωB97M-V": 11.98, "PBE0-D3(BJ)": 11.97, "r²SCAN-D4": 12.03, "B2GP-PLYP-D3(BJ)": 12.1, "CCSD(T)": 12.16}, {"member": "e⁻ + Ta(OH)2 → Ta(OH)⁺ + OH + 2 e⁻", "note": "The methods disagree on the spin of Ta(OH)2: the quartet is lower in PBE0-D3(BJ), by up to 0.06 eV. The relaxed Ta(OH)2 is taken as the doublet in every method. In the reference determinant of B2GP-PLYP-D3(BJ), Ta(OH)2 is a mixture of spins (⟨S²⟩ is 1.27, against 0.75 for a pure doublet), which makes B2GP-PLYP-D3(BJ) less sure. Its own record has more doubts.", "ωB97M-V": 12.81, "PBE0-D3(BJ)": 12.44, "r²SCAN-D4": 12.61, "B2GP-PLYP-D3(BJ)": 12.73, "CCSD(T)": 12.77}, {"member": "e⁻ + Cr(OH)2 → Cr(OH)⁺ + OH + 2 e⁻", "ωB97M-V": 11.59, "PBE0-D3(BJ)": 11.64, "r²SCAN-D4": 11.88, "B2GP-PLYP-D3(BJ)": 11.65, "CCSD(T)": 11.86}, {"member": "e⁻ + Mo(OH)2 → Mo(OH)⁺ + OH + 2 e⁻", "ωB97M-V": 11.66, "PBE0-D3(BJ)": 11.73, "r²SCAN-D4": 11.95, "B2GP-PLYP-D3(BJ)": 11.79, "CCSD(T)": 11.91}, {"member": "e⁻ + W(OH)2 → W(OH)⁺ + OH + 2 e⁻", "note": "The methods disagree on the spin of W(OH)2: the singlet is lower in r²SCAN-D4, by up to 0.12 eV. The relaxed W(OH)2 is taken as the triplet in every method.", "ωB97M-V": 12.94, "PBE0-D3(BJ)": 12.45, "r²SCAN-D4": 12.35, "B2GP-PLYP-D3(BJ)": 12.86, "CCSD(T)": 12.78}, {"member": "e⁻ + Mn(OH)2 → Mn(OH)⁺ + OH + 2 e⁻", "ωB97M-V": 11.75, "PBE0-D3(BJ)": 11.72, "r²SCAN-D4": 11.83, "B2GP-PLYP-D3(BJ)": 11.81, "CCSD(T)": 11.96}, {"member": "e⁻ + Re(OH)2 → Re(OH)⁺ + OH + 2 e⁻", "note": "The spin–orbit shift, which is only rough for a transition metal's ions, is 0.45 eV for this value. The doublet of Re(OH)2 lies too close to its quartet to be sure of its spin.", "ωB97M-V": 12.5, "PBE0-D3(BJ)": 12.1, "r²SCAN-D4": 12.14, "B2GP-PLYP-D3(BJ)": 12.39, "CCSD(T)": 12.28}, {"member": "e⁻ + Fe(OH)2 → Fe(OH)⁺ + OH + 2 e⁻", "ωB97M-V": 12.1, "PBE0-D3(BJ)": 12.05, "r²SCAN-D4": 12.16, "B2GP-PLYP-D3(BJ)": 12.16, "CCSD(T)": 12.29}, {"member": "e⁻ + Ru(OH)2 → Ru(OH)⁺ + OH + 2 e⁻", "ωB97M-V": 11.56, "PBE0-D3(BJ)": 11.56, "r²SCAN-D4": 11.71, "B2GP-PLYP-D3(BJ)": 11.62, "CCSD(T)": 11.74}, {"member": "e⁻ + Os(OH)2 → Os(OH)⁺ + OH + 2 e⁻", "note": "The quintet of Os(OH)2 lies too close to its triplet to be sure of its spin.", "ωB97M-V": 12.71, "PBE0-D3(BJ)": 12.52, "r²SCAN-D4": 12.73, "B2GP-PLYP-D3(BJ)": 12.69, "CCSD(T)": 12.7}, {"member": "e⁻ + Co(OH)2 → Co(OH)⁺ + OH + 2 e⁻", "ωB97M-V": 12.29, "PBE0-D3(BJ)": 12.17, "r²SCAN-D4": 12.36, "B2GP-PLYP-D3(BJ)": 12.32, "CCSD(T)": 12.45}, {"member": "e⁻ + Rh(OH)2 → Rh(OH)⁺ + OH + 2 e⁻", "note": "The doublet of Rh(OH)⁺ lies too close to its quartet to be sure of its spin.", "ωB97M-V": 11.64, "PBE0-D3(BJ)": 11.59, "r²SCAN-D4": 11.65, "B2GP-PLYP-D3(BJ)": 11.69, "CCSD(T)": 11.76}, {"member": "e⁻ + Ir(OH)2 → Ir(OH)⁺ + OH + 2 e⁻", "note": "The quartet of Ir(OH)2 lies too close to its doublet to be sure of its spin. In ωB97M-V, Ir(OH)2 is a mixture of spins (⟨S²⟩ is 0.94, against 0.75 for a pure doublet), and no energy is corrected for that.", "ωB97M-V": 12.62, "PBE0-D3(BJ)": 12.58, "r²SCAN-D4": 12.85, "B2GP-PLYP-D3(BJ)": 12.64, "CCSD(T)": 12.77}, {"member": "e⁻ + Ni(OH)2 → Ni(OH)⁺ + OH + 2 e⁻", "ωB97M-V": 12.38, "PBE0-D3(BJ)": 12.34, "r²SCAN-D4": 12.53, "B2GP-PLYP-D3(BJ)": 12.49, "CCSD(T)": 12.57}, {"member": "e⁻ + Pd(OH)2 → Pd(OH)⁺ + OH + 2 e⁻", "ωB97M-V": 11.28, "PBE0-D3(BJ)": 11.37, "r²SCAN-D4": 11.62, "B2GP-PLYP-D3(BJ)": 11.6, "CCSD(T)": 11.51}, {"member": "e⁻ + Pt(OH)2 → Pt(OH)⁺ + OH + 2 e⁻", "note": "The singlet of Pt(OH)2 lies too close to its triplet to be sure of its spin.", "ωB97M-V": 12.56, "PBE0-D3(BJ)": 12.65, "r²SCAN-D4": 13.0, "B2GP-PLYP-D3(BJ)": 12.72, "CCSD(T)": 12.78}, {"member": "e⁻ + Cu(OH)2 → Cu(OH)⁺ + OH + 2 e⁻", "ωB97M-V": 12.15, "PBE0-D3(BJ)": 12.2, "r²SCAN-D4": 12.57, "B2GP-PLYP-D3(BJ)": 11.73, "CCSD(T)": 12.31}, {"member": "e⁻ + Zn(OH)2 → Zn(OH)⁺ + OH + 2 e⁻", "ωB97M-V": 12.84, "PBE0-D3(BJ)": 12.77, "r²SCAN-D4": 12.95, "B2GP-PLYP-D3(BJ)": 12.84, "CCSD(T)": 12.95}, {"member": "e⁻ + Cd(OH)2 → Cd(OH)⁺ + OH + 2 e⁻", "ωB97M-V": 11.79, "PBE0-D3(BJ)": 11.72, "r²SCAN-D4": 11.83, "B2GP-PLYP-D3(BJ)": 11.82, "CCSD(T)": 11.87}, {"member": "e⁻ + B(OH)2 → B(OH)⁺ + OH + 2 e⁻", "ωB97M-V": 13.8, "PBE0-D3(BJ)": 13.87, "r²SCAN-D4": 13.82, "B2GP-PLYP-D3(BJ)": 13.78, "CCSD(T)": 13.85}, {"member": "e⁻ + Al(OH)2 → Al(OH)⁺ + OH + 2 e⁻", "ωB97M-V": 12.23, "PBE0-D3(BJ)": 12.25, "r²SCAN-D4": 12.29, "B2GP-PLYP-D3(BJ)": 12.25, "CCSD(T)": 12.33}, {"member": "e⁻ + Ga(OH)2 → Ga(OH)⁺ + OH + 2 e⁻", "ωB97M-V": 11.68, "PBE0-D3(BJ)": 11.63, "r²SCAN-D4": 11.77, "B2GP-PLYP-D3(BJ)": 11.73, "CCSD(T)": 11.81}, {"member": "e⁻ + In(OH)2 → In(OH)⁺ + OH + 2 e⁻", "ωB97M-V": 10.82, "PBE0-D3(BJ)": 10.69, "r²SCAN-D4": 10.82, "B2GP-PLYP-D3(BJ)": 10.81, "CCSD(T)": 10.87}, {"member": "e⁻ + C(OH)2 → C(OH)⁺ + OH + 2 e⁻", "ωB97M-V": 12.62, "PBE0-D3(BJ)": 12.79, "r²SCAN-D4": 12.76, "B2GP-PLYP-D3(BJ)": 12.59, "CCSD(T)": 12.58}, {"member": "e⁻ + Si(OH)2 → Si(OH)⁺ + OH + 2 e⁻", "ωB97M-V": 11.84, "PBE0-D3(BJ)": 11.95, "r²SCAN-D4": 12.02, "B2GP-PLYP-D3(BJ)": 11.9, "CCSD(T)": 12.0}, {"member": "e⁻ + Ge(OH)2 → Ge(OH)⁺ + OH + 2 e⁻", "ωB97M-V": 11.29, "PBE0-D3(BJ)": 11.32, "r²SCAN-D4": 11.43, "B2GP-PLYP-D3(BJ)": 11.35, "CCSD(T)": 11.44}, {"member": "e⁻ + Sn(OH)2 → Sn(OH)⁺ + OH + 2 e⁻", "ωB97M-V": 10.76, "PBE0-D3(BJ)": 10.72, "r²SCAN-D4": 10.84, "B2GP-PLYP-D3(BJ)": 10.76, "CCSD(T)": 10.86}, {"member": "e⁻ + Pb(OH)2 → Pb(OH)⁺ + OH + 2 e⁻", "ωB97M-V": 10.35, "PBE0-D3(BJ)": 10.31, "r²SCAN-D4": 10.43, "B2GP-PLYP-D3(BJ)": 10.35, "CCSD(T)": 10.42}, {"member": "e⁻ + P(OH)2 → P(OH)⁺ + OH + 2 e⁻", "ωB97M-V": 12.42, "PBE0-D3(BJ)": 12.52, "r²SCAN-D4": 12.56, "B2GP-PLYP-D3(BJ)": 12.4, "CCSD(T)": 12.47}, {"member": "e⁻ + As(OH)2 → As(OH)⁺ + OH + 2 e⁻", "ωB97M-V": 11.86, "PBE0-D3(BJ)": 11.94, "r²SCAN-D4": 12.01, "B2GP-PLYP-D3(BJ)": 11.87, "CCSD(T)": 11.93}, {"member": "e⁻ + Sb(OH)2 → Sb(OH)⁺ + OH + 2 e⁻", "ωB97M-V": 11.33, "PBE0-D3(BJ)": 11.33, "r²SCAN-D4": 11.4, "B2GP-PLYP-D3(BJ)": 11.3, "CCSD(T)": 11.37}, {"member": "e⁻ + Bi(OH)2 → Bi(OH)⁺ + OH + 2 e⁻", "ωB97M-V": 10.51, "PBE0-D3(BJ)": 10.5, "r²SCAN-D4": 10.57, "B2GP-PLYP-D3(BJ)": 10.47, "CCSD(T)": 10.49}, {"member": "e⁻ + S(OH)2 → S(OH)⁺ + OH + 2 e⁻", "ωB97M-V": 12.6, "PBE0-D3(BJ)": 12.44, "r²SCAN-D4": 12.35, "B2GP-PLYP-D3(BJ)": 12.39, "CCSD(T)": 12.56}, {"member": "e⁻ + Se(OH)2 → Se(OH)⁺ + OH + 2 e⁻", "ωB97M-V": 11.97, "PBE0-D3(BJ)": 11.9, "r²SCAN-D4": 11.88, "B2GP-PLYP-D3(BJ)": 11.89, "CCSD(T)": 12.04}, {"member": "e⁻ + Te(OH)2 → Te(OH)⁺ + OH + 2 e⁻", "ωB97M-V": 11.43, "PBE0-D3(BJ)": 11.35, "r²SCAN-D4": 11.32, "B2GP-PLYP-D3(BJ)": 11.35, "CCSD(T)": 11.48}], "agreement": {"margin": 0.05, "all methods": {"on_each_member's_sign": {"agree": 47, "disagree": 0}, "on_each_pair's_order": {"agree": 943, "disagree": 73, "too_close_to_tell": 65}}, "PBE0-D3(BJ) against ωB97M-V": {"on_each_member's_sign": {"agree": 47, "disagree": 0}, "on_each_pair's_order": {"agree": 1004, "disagree": 24, "too_close_to_tell": 53}, "mean_difference": -0.0513, "mean_absolute_difference_as_percent_of_the_mean_size": 0.8, "mean_absolute_difference_in_changes_between_members_as_percent_of_their_mean_size": 12.1}, "r²SCAN-D4 against ωB97M-V": {"on_each_member's_sign": {"agree": 47, "disagree": 0}, "on_each_pair's_order": {"agree": 979, "disagree": 49, "too_close_to_tell": 53}, "mean_difference": 0.0402, "mean_absolute_difference_as_percent_of_the_mean_size": 1.2, "mean_absolute_difference_in_changes_between_members_as_percent_of_their_mean_size": 18.7}, "B2GP-PLYP-D3(BJ) against ωB97M-V": {"on_each_member's_sign": {"agree": 47, "disagree": 0}, "on_each_pair's_order": {"agree": 1012, "disagree": 19, "too_close_to_tell": 50}, "mean_difference": 0.0221, "mean_absolute_difference_as_percent_of_the_mean_size": 0.7, "mean_absolute_difference_in_changes_between_members_as_percent_of_their_mean_size": 10.6}, "CCSD(T) against ωB97M-V": {"on_each_member's_sign": {"agree": 47, "disagree": 0}, "on_each_pair's_order": {"agree": 1010, "disagree": 13, "too_close_to_tell": 58}, "mean_difference": 0.109, "mean_absolute_difference_as_percent_of_the_mean_size": 1.1, "mean_absolute_difference_in_changes_between_members_as_percent_of_their_mean_size": 11.9}}}, {"quantity": "the threshold at 0 K of dissociative attachment, with the electron on what remains, in eV", "methods_and_checks": ["A threshold is the least energy that an electron has to bring for the parts at rest, with no barrier or resonance calculated, and a negative one means that the step gives out energy. Single points in PySCF, in a triple-zeta basis with diffuse functions (quadruple zeta for CCSD(T)), on ωB97X-D3(BJ) structures, with a shared spin–orbit shift and, unless the value is vertical, zero-point energy. A member may never have been made. Each ion has the lowest form that any start reached. Other isomers weren't searched for, and may lie lower. Thresholds of attachment aren't checked against measurements."], "members": [{"member": "e⁻ + Be(OH)2 → Be(OH)⁻ + OH", "ωB97M-V": 5.1, "PBE0-D3(BJ)": 4.96, "r²SCAN-D4": 5.02, "B2GP-PLYP-D3(BJ)": 5.16, "CCSD(T)": 5.13}, {"member": "e⁻ + Mg(OH)2 → Mg(OH)⁻ + OH", "ωB97M-V": 3.51, "PBE0-D3(BJ)": 3.31, "r²SCAN-D4": 3.46, "B2GP-PLYP-D3(BJ)": 3.58, "CCSD(T)": 3.58}, {"member": "e⁻ + Ca(OH)2 → Ca(OH)⁻ + OH", "ωB97M-V": 3.86, "PBE0-D3(BJ)": 3.66, "r²SCAN-D4": 3.87, "B2GP-PLYP-D3(BJ)": 3.8, "CCSD(T)": 3.86}, {"member": "e⁻ + Sr(OH)2 → Sr(OH)⁻ + OH", "ωB97M-V": 3.73, "PBE0-D3(BJ)": 3.52, "r²SCAN-D4": 3.7, "B2GP-PLYP-D3(BJ)": 3.67, "CCSD(T)": 3.61}, {"member": "e⁻ + Ba(OH)2 → Ba(OH)⁻ + OH", "ωB97M-V": 3.92, "PBE0-D3(BJ)": 3.72, "r²SCAN-D4": 3.9, "B2GP-PLYP-D3(BJ)": 3.82, "CCSD(T)": 3.77}, {"member": "e⁻ + Sc(OH)2 → Sc(OH)⁻ + OH", "ωB97M-V": 4.57, "PBE0-D3(BJ)": 4.56, "r²SCAN-D4": 4.68, "B2GP-PLYP-D3(BJ)": 4.79, "CCSD(T)": 4.76}, {"member": "e⁻ + La(OH)2 → La(OH)⁻ + OH", "note": "In the reference determinant of B2GP-PLYP-D3(BJ), La(OH)⁻ is a mixture of spins (⟨S²⟩ is 0.93, against 0.75 for a pure doublet), which makes B2GP-PLYP-D3(BJ) less sure.", "ωB97M-V": 4.79, "PBE0-D3(BJ)": 4.63, "r²SCAN-D4": 4.63, "B2GP-PLYP-D3(BJ)": 4.82, "CCSD(T)": 4.62}, {"member": "e⁻ + Zr(OH)2 → Zr(OH)⁻ + OH", "note": "The methods disagree on the spin of Zr(OH)2: the singlet is lower in ωB97M-V, by up to 0.05 eV. The relaxed Zr(OH)2 is taken as the triplet in every method. In the reference determinant of B2GP-PLYP-D3(BJ), Zr(OH)⁻ is a mixture of spins (⟨S²⟩ is 2.21, against 2.00 for a pure triplet), which makes B2GP-PLYP-D3(BJ) less sure.", "ωB97M-V": 4.88, "PBE0-D3(BJ)": 4.86, "r²SCAN-D4": 4.92, "B2GP-PLYP-D3(BJ)": 5.1, "CCSD(T)": 4.89}, {"member": "e⁻ + Hf(OH)2 → Hf(OH)⁻ + OH", "note": "In ωB97M-V, Hf(OH)⁻ slid away from the electronic state that it started in.", "ωB97M-V": 5.77, "PBE0-D3(BJ)": 5.37, "r²SCAN-D4": 5.17, "B2GP-PLYP-D3(BJ)": 5.8, "CCSD(T)": 5.72}, {"member": "e⁻ + V(OH)2 → V(OH)⁻ + OH", "ωB97M-V": 4.38, "PBE0-D3(BJ)": 4.43, "r²SCAN-D4": 4.54, "B2GP-PLYP-D3(BJ)": 4.56, "CCSD(T)": 4.56}, {"member": "e⁻ + Nb(OH)2 → Nb(OH)⁻ + OH", "ωB97M-V": 4.77, "PBE0-D3(BJ)": 4.82, "r²SCAN-D4": 4.86, "B2GP-PLYP-D3(BJ)": 5.0, "CCSD(T)": 4.81}, {"member": "e⁻ + Ta(OH)2 → Ta(OH)⁻ + OH", "note": "The methods disagree on the spin of Ta(OH)2: the quartet is lower in PBE0-D3(BJ), by up to 0.06 eV. The relaxed Ta(OH)2 is taken as the doublet in every method. In the reference determinant of B2GP-PLYP-D3(BJ), Ta(OH)2 is a mixture of spins (⟨S²⟩ is 1.27, against 0.75 for a pure doublet), which makes B2GP-PLYP-D3(BJ) less sure.", "ωB97M-V": 5.43, "PBE0-D3(BJ)": 5.19, "r²SCAN-D4": 5.37, "B2GP-PLYP-D3(BJ)": 5.51, "CCSD(T)": 5.33}, {"member": "e⁻ + Cr(OH)2 → Cr(OH)⁻ + OH", "ωB97M-V": 3.35, "PBE0-D3(BJ)": 3.4, "r²SCAN-D4": 3.52, "B2GP-PLYP-D3(BJ)": 3.49, "CCSD(T)": 3.51}, {"member": "e⁻ + Mo(OH)2 → Mo(OH)⁻ + OH", "ωB97M-V": 3.53, "PBE0-D3(BJ)": 3.65, "r²SCAN-D4": 3.7, "B2GP-PLYP-D3(BJ)": 3.69, "CCSD(T)": 3.53}, {"member": "e⁻ + W(OH)2 → W(OH)⁻ + OH", "note": "The methods disagree on the spin of W(OH)2: the singlet is lower in r²SCAN-D4, by up to 0.12 eV. The relaxed W(OH)2 is taken as the triplet in every method.", "ωB97M-V": 4.61, "PBE0-D3(BJ)": 4.37, "r²SCAN-D4": 4.31, "B2GP-PLYP-D3(BJ)": 4.73, "CCSD(T)": 4.44}, {"member": "e⁻ + Mn(OH)2 → Mn(OH)⁻ + OH", "ωB97M-V": 3.29, "PBE0-D3(BJ)": 3.42, "r²SCAN-D4": 3.53, "B2GP-PLYP-D3(BJ)": 3.41, "CCSD(T)": 3.43}, {"member": "e⁻ + Re(OH)2 → Re(OH)⁻ + OH", "note": "The spin–orbit shift, which is only rough for a transition metal's ions, is 0.47 eV for this value. The doublet of Re(OH)2 lies too close to its quartet to be sure of its spin.", "ωB97M-V": 3.86, "PBE0-D3(BJ)": 3.81, "r²SCAN-D4": 3.9, "B2GP-PLYP-D3(BJ)": 3.91, "CCSD(T)": 3.62}, {"member": "e⁻ + Fe(OH)2 → Fe(OH)⁻ + OH", "ωB97M-V": 3.36, "PBE0-D3(BJ)": 3.35, "r²SCAN-D4": 3.33, "B2GP-PLYP-D3(BJ)": 3.46, "CCSD(T)": 3.43}, {"member": "e⁻ + Ru(OH)2 → Ru(OH)⁻ + OH", "note": "The triplet of Ru(OH)⁻ lies too close to its quintet to be sure of its spin.", "ωB97M-V": 3.03, "PBE0-D3(BJ)": 3.05, "r²SCAN-D4": 3.03, "B2GP-PLYP-D3(BJ)": 3.01, "CCSD(T)": 2.9}, {"member": "e⁻ + Os(OH)2 → Os(OH)⁻ + OH", "note": "The quintet of Os(OH)2 lies too close to its triplet to be sure of its spin.", "ωB97M-V": 3.28, "PBE0-D3(BJ)": 3.2, "r²SCAN-D4": 3.3, "B2GP-PLYP-D3(BJ)": 3.25, "CCSD(T)": 3.06}, {"member": "e⁻ + Co(OH)2 → Co(OH)⁻ + OH", "ωB97M-V": 3.17, "PBE0-D3(BJ)": 3.07, "r²SCAN-D4": 3.1, "B2GP-PLYP-D3(BJ)": 3.24, "CCSD(T)": 3.24}, {"member": "e⁻ + Rh(OH)2 → Rh(OH)⁻ + OH", "note": "The methods disagree on the spin of Rh(OH)⁻: the quartet is lower in B2GP-PLYP-D3(BJ), by up to 0.02 eV. The relaxed Rh(OH)⁻ is taken as the doublet in every method. In ωB97M-V, Rh(OH)⁻ is a mixture of spins (⟨S²⟩ is 1.22, against 0.75 for a pure doublet), and no energy is corrected for that.", "ωB97M-V": 2.29, "PBE0-D3(BJ)": 2.31, "r²SCAN-D4": 2.3, "B2GP-PLYP-D3(BJ)": 2.34, "CCSD(T)": 2.27}, {"member": "e⁻ + Ir(OH)2 → Ir(OH)⁻ + OH", "note": "The quartet of Ir(OH)2 lies too close to its doublet to be sure of its spin. In ωB97M-V, Ir(OH)2 is a mixture of spins (⟨S²⟩ is 0.94, against 0.75 for a pure doublet), and no energy is corrected for that. Its own record has more doubts.", "ωB97M-V": 2.75, "PBE0-D3(BJ)": 2.7, "r²SCAN-D4": 2.81, "B2GP-PLYP-D3(BJ)": 2.67, "CCSD(T)": 2.63}, {"member": "e⁻ + Ni(OH)2 → Ni(OH)⁻ + OH", "note": "The methods disagree on the spin of Ni(OH)⁻: the singlet is lower in B2GP-PLYP-D3(BJ), by up to 0.42 eV. The relaxed Ni(OH)⁻ is taken as the triplet in every method.", "ωB97M-V": 3.05, "PBE0-D3(BJ)": 2.95, "r²SCAN-D4": 3.05, "B2GP-PLYP-D3(BJ)": 3.26, "CCSD(T)": 3.14}, {"member": "e⁻ + Pd(OH)2 → Pd(OH)⁻ + OH", "ωB97M-V": 1.14, "PBE0-D3(BJ)": 1.29, "r²SCAN-D4": 1.44, "B2GP-PLYP-D3(BJ)": 0.89, "CCSD(T)": 1.0}, {"member": "e⁻ + Pt(OH)2 → Pt(OH)⁻ + OH", "note": "The singlet of Pt(OH)2 lies too close to its triplet to be sure of its spin.", "ωB97M-V": 1.79, "PBE0-D3(BJ)": 1.77, "r²SCAN-D4": 1.93, "B2GP-PLYP-D3(BJ)": 1.54, "CCSD(T)": 1.5}, {"member": "e⁻ + Cu(OH)2 → Cu(OH)⁻ + OH", "note": "The double hybrid lies 0.70 eV outside the other functionals' range for this value. Either side may be wrong, as where one determinant describes a species badly.", "ωB97M-V": 2.05, "PBE0-D3(BJ)": 2.05, "r²SCAN-D4": 2.28, "B2GP-PLYP-D3(BJ)": 1.35, "CCSD(T)": 1.98}, {"member": "e⁻ + Zn(OH)2 → Zn(OH)⁻ + OH", "ωB97M-V": 2.63, "PBE0-D3(BJ)": 2.57, "r²SCAN-D4": 2.62, "B2GP-PLYP-D3(BJ)": 2.68, "CCSD(T)": 2.78}, {"member": "e⁻ + Cd(OH)2 → Cd(OH)⁻ + OH", "ωB97M-V": 1.79, "PBE0-D3(BJ)": 1.69, "r²SCAN-D4": 1.72, "B2GP-PLYP-D3(BJ)": 1.7, "CCSD(T)": 1.72}, {"member": "e⁻ + In(OH)2 → In(OH)⁻ + OH", "ωB97M-V": 1.68, "PBE0-D3(BJ)": 1.57, "r²SCAN-D4": 1.66, "B2GP-PLYP-D3(BJ)": 1.63, "CCSD(T)": 1.63}, {"member": "e⁻ + Si(OH)2 → Si(OH)⁻ + OH", "ωB97M-V": 5.1, "PBE0-D3(BJ)": 4.67, "r²SCAN-D4": 4.63, "B2GP-PLYP-D3(BJ)": 4.98, "CCSD(T)": 4.96}, {"member": "e⁻ + Ge(OH)2 → Ge(OH)⁻ + OH", "ωB97M-V": 3.98, "PBE0-D3(BJ)": 3.74, "r²SCAN-D4": 3.72, "B2GP-PLYP-D3(BJ)": 3.99, "CCSD(T)": 3.96}, {"member": "e⁻ + Sn(OH)2 → Sn(OH)⁻ + OH", "ωB97M-V": 3.29, "PBE0-D3(BJ)": 3.08, "r²SCAN-D4": 3.08, "B2GP-PLYP-D3(BJ)": 3.31, "CCSD(T)": 3.28}, {"member": "e⁻ + Pb(OH)2 → Pb(OH)⁻ + OH", "ωB97M-V": 2.64, "PBE0-D3(BJ)": 2.48, "r²SCAN-D4": 2.48, "B2GP-PLYP-D3(BJ)": 2.68, "CCSD(T)": 2.65}, {"member": "e⁻ + P(OH)2 → P(OH)⁻ + OH", "ωB97M-V": 3.52, "PBE0-D3(BJ)": 3.46, "r²SCAN-D4": 3.45, "B2GP-PLYP-D3(BJ)": 3.51, "CCSD(T)": 3.45}, {"member": "e⁻ + As(OH)2 → As(OH)⁻ + OH", "ωB97M-V": 2.74, "PBE0-D3(BJ)": 2.71, "r²SCAN-D4": 2.72, "B2GP-PLYP-D3(BJ)": 2.78, "CCSD(T)": 2.73}, {"member": "e⁻ + Sb(OH)2 → Sb(OH)⁻ + OH", "ωB97M-V": 2.31, "PBE0-D3(BJ)": 2.27, "r²SCAN-D4": 2.31, "B2GP-PLYP-D3(BJ)": 2.37, "CCSD(T)": 2.33}, {"member": "e⁻ + Bi(OH)2 → Bi(OH)⁻ + OH", "ωB97M-V": 1.54, "PBE0-D3(BJ)": 1.52, "r²SCAN-D4": 1.58, "B2GP-PLYP-D3(BJ)": 1.62, "CCSD(T)": 1.58}, {"member": "e⁻ + S(OH)2 → S(OH)⁻ + OH", "ωB97M-V": 1.59, "PBE0-D3(BJ)": 1.6, "r²SCAN-D4": 1.56, "B2GP-PLYP-D3(BJ)": 1.52, "CCSD(T)": 1.52}, {"member": "e⁻ + Se(OH)2 → Se(OH)⁻ + OH", "ωB97M-V": 1.13, "PBE0-D3(BJ)": 1.13, "r²SCAN-D4": 1.12, "B2GP-PLYP-D3(BJ)": 1.11, "CCSD(T)": 1.13}, {"member": "e⁻ + Te(OH)2 → Te(OH)⁻ + OH", "ωB97M-V": 1.04, "PBE0-D3(BJ)": 1.02, "r²SCAN-D4": 1.05, "B2GP-PLYP-D3(BJ)": 1.07, "CCSD(T)": 1.09}], "agreement": {"margin": 0.05, "all methods": {"on_each_member's_sign": {"agree": 41, "disagree": 0}, "on_each_pair's_order": {"agree": 747, "disagree": 35, "too_close_to_tell": 38}}, "PBE0-D3(BJ) against ωB97M-V": {"on_each_member's_sign": {"agree": 41, "disagree": 0}, "on_each_pair's_order": {"agree": 781, "disagree": 9, "too_close_to_tell": 30}, "mean_difference": -0.0807, "mean_absolute_difference_as_percent_of_the_mean_size": 3.4, "mean_absolute_difference_in_changes_between_members_as_percent_of_their_mean_size": 9.8}, "r²SCAN-D4 against ωB97M-V": {"on_each_member's_sign": {"agree": 41, "disagree": 0}, "on_each_pair's_order": {"agree": 774, "disagree": 12, "too_close_to_tell": 34}, "mean_difference": -0.0217, "mean_absolute_difference_as_percent_of_the_mean_size": 3.4, "mean_absolute_difference_in_changes_between_members_as_percent_of_their_mean_size": 12.2}, "B2GP-PLYP-D3(BJ) against ωB97M-V": {"on_each_member's_sign": {"agree": 41, "disagree": 0}, "on_each_pair's_order": {"agree": 776, "disagree": 10, "too_close_to_tell": 34}, "mean_difference": 0.0137, "mean_absolute_difference_as_percent_of_the_mean_size": 3.3, "mean_absolute_difference_in_changes_between_members_as_percent_of_their_mean_size": 10.7}, "CCSD(T) against ωB97M-V": {"on_each_member's_sign": {"agree": 41, "disagree": 0}, "on_each_pair's_order": {"agree": 778, "disagree": 10, "too_close_to_tell": 32}, "mean_difference": -0.0271, "mean_absolute_difference_as_percent_of_the_mean_size": 2.8, "mean_absolute_difference_in_changes_between_members_as_percent_of_their_mean_size": 9.0}}}]}